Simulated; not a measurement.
{"formula": "Tl6I5Br", "space_group": "C2/m", "property": "effective masses", "method": {"name": "r²SCAN+rVV10 without spin–orbit coupling or phonons, as the bare bands' conductivity masses, averaged over each edge's carriers at 300 K", "program": "The DFT code and BoltzTraP2 26.3.1", "known_error": "Without spin–orbit coupling, masses in compounds of Tl, Pb, Bi, Po or At can be far off, and in our tests on two lead chalcogenides were about four times the measured ones or more."}, "notes": ["A carrier's mass is the harmonic mean over directions.", "The distance to the next band is the least at one k-point, among the states within 0.1 eV of the edge.", "Spin–orbit coupling on its heavy atoms can change the masses markedly.", "Coordinates of k are in the reciprocal axes of the conventional cell.", "The remaining notes are on the crystal's structure and ground state.", "Without spin–orbit coupling, the gap in r²SCAN+rVV10 of a halide of Tl or Pb is typically about 10% too narrow.", "With spin–orbit coupling a gap in r²SCAN+rVV10 is usually too narrow, so it needn't be nearer the real one than the gap without."], "structure": {"cell": {"a": 8.412, "b": 14.686, "c": 8.444, "beta": 109.77}, "sites": [["Tl", "4i", 0.2644, 0, 0.7504], ["Tl", "8j", 0.2394, 0.3392, 0.7405], ["I", "2a", 0, 0, 0], ["I", "4g", 0, 0.3244, 0], ["I", "4h", 0, 0.1625, 0.5], ["Br", "2d", 0, 0.5, 0.5]], "relaxed_in": "r²SCAN+rVV10", "starting_structure": "a calculated one from the Alexandria database"}, "values": {"electron_mass_mₑ": 0.32, "electron_masses_by_direction_mₑ": {"at 18° from the normal to the ab plane": 0.33, "across that direction": 0.32}, "electron_density_of_states_mass_mₑ": 0.68, "effective_density_of_conduction_states_at_300_K_per_cm3": 1.4e+19, "conduction_bottom_at": "Γ", "distance_to_the_next_conduction_band_eV": 0.71, "hole_mass_mₑ": 0.41, "hole_masses_by_direction_mₑ": {"at 4° from [10−1]": 0.38, "at 4° from [101]": 0.41, "along b": 0.44}, "hole_density_of_states_mass_mₑ": 0.96, "effective_density_of_valence_states_at_300_K_per_cm3": 2.3e+19, "valence_top_at": "zone-boundary point k = (0.5, 0.5, −0.5)", "distance_to_the_next_valence_band_eV": 0.32}, "ground_state": {"method": "r²SCAN+rVV10", "program": "dft", "energy_above_hull_meV_per_atom": 25, "magnetic_order": "none"}, "notes_on_the_results": {"notes": ["The valence band comes within 0.02 eV of its top at Γ too."]}, "run_times": {"this_property": ["r²SCAN+rVV10 single point with band energies, 6 runs (12 atoms, 3×3×3 k-mesh): from 16 s (bands at 39 k-points) to 54 s (bands at 320 k-points) on 16 vCPUs (Intel Xeon), summing to 3.3 min.", "BoltzTraP2, band interpolation and Boltzmann transport (12 atoms, 4 bands, 723 irreducible k-points): 21 s on 4 vCPUs (Intel Xeon).", "Together these used 54 vCPU-minutes."]}}